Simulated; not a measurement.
{"film": "amorphous InGaZnO₄ of low density (5.24 g/cm³)", "defect": "an added H₂ molecule", "series": "H₂ molecules in amorphous InGaZnO₄ of low density (5.24 g/cm³), from site to site", "method": "Plane-wave PAW DFT in our DFT code, at the one k-point (¼, ¼, ¼) and at the film's own fixed lattice. r²SCAN found the structures, with the middle of a smooth cutoff at 330 eV in the searches and then at 540 eV. HSE06, DD-PBE0 and HISS are single points at those structures, at 510 eV. DD-PBE0 has 1/ε∞ = 0.307 of exact exchange, by the film's calculated ε∞, and HISS is a double range-separated hybrid. An even number of electrons was relaxed without spin, and then tested for a lower magnetic state in r²SCAN, but in the hybrids only at saddles with a narrow gap. \"HSE06, relaxed\" is no single point, but has each structure converged again in HSE06. At each charge DFT relaxed starting structures about the site, and for a full shell that stayed there a learned potential proposed more. The lowest form at the site was taken, which needn't be the lowest in the cell. Where hops were searched, it then settled, step by step, into any lower minimum that it reaches with its electrons kept, either over less than 0.2 eV or, if that minimum is no hop away, by a way no higher than its lowest hop. Values are for the settled form unless they say otherwise. Only intact H₂ was searched, and a split pair may lie lower. Its turning is treated as a harmonic vibration, which is crude in a wide void. A formation energy has the Fermi level at the conduction edge, counts O from ½O₂ and H from ½H₂ at rest, and has Kumagai and Oba's correction for a charge's images. A level (q/q′) is the Fermi level at which those charges tie. Levels are counted from the same method's conduction edge in the perfect cell, with its atoms at rest, so a negative one is in the gap and a positive one in the band. That edge is at Γ, from a 2×2×2 mesh. Electrons that spread over more than a quarter of the atoms are the band's, and give no value. Atoms' shares and charges, lengths and harmonic wavenumbers are r²SCAN's. A free energy adds the ideal gas and three modes for each atom that comes or goes, and no other change in the film's vibrations or edges. To see whether the glass itself had relaxed, each full shell's form was undone, with any missing O put back in the best of up to 25 holes. A form one hop away wasn't, and may include such a gain. It's the end of one of the lowest few hops, and others may end lower. In, Ga and Zn count as bonded to O within 2.65, 2.35 and 2.5 Å, and to H within 2.45, 2.2 and 2.25. A bond to O is broken or made if it passes that by 0.15 Å on both sides. Coordinates are in Å from the O, the vacant site, the H or the middle of two H.", "film's_making": "The film is modelled by 8 cubic, periodic and stoichiometric cells of 168 atoms, with no surface and no hydrogen of their own. A learned potential cooled each from a melt, at 10 K/ps from 1,900 to 700 K, in a swollen box that it then released, which left it less dense, with wider voids. r²SCAN relaxed the cells to zero pressure, though a cube keeps a shear stress of about 1 GPa, and aged them: it put a vacancy (neutral, and +2) or a proton at each O, or a hydride beside each metal atom, relaxed, undid that and relaxed again, and kept any form that was over 0.04 eV lower with no O–O or metal–metal bond. A wider search can still find lower ones. A sputtered or ALD film isn't made so, and its structure may differ.", "known_errors": "At 34 sites r²SCAN's search was repeated with twice the effort and another seed. Of their 60 forms, 49 kept their energy within 0.05 eV. Seven came out lower, by up to 0.4 eV (about 30% of r²SCAN's gap), and four higher, by up to 0.75. Forms in five compositions were relaxed again in cells eight times as large, in r²SCAN at the lower cutoff and with no new search. Some bare vacancies then gave their electrons to the band, and fell by 0.4 to 1.5 eV (30% of r²SCAN's gap or more), so the small cell can hold forms that a film wouldn't. They were all three neutral ones whose filled level lay within 0.3 eV of the conduction edge, three of 13 from there to 0.7, and seven of nine at +1 within 0.6, but none of 13 deeper forms. With electrons kept at the defect, 39 levels moved by 0.05 eV (root mean square; 4% of that gap), and 81 formation energies by 0.06, but 20 others, in which more than five atoms move over 0.5 Å, by 0.18 (15%). At the same structures, 16 r²SCAN levels differed in VASP by 0.04 eV, and 40 formation energies by 0.07 (root mean squares; 3 and 5% of the gap). From each method's conduction edge, 29 levels lay on average 0.57 eV higher in r²SCAN than in the RPA with G₀W₀'s edge, and 0.40 higher in HSE06 (19 and 14% of G₀W₀'s gap). DD-PBE0's and HISS's differed from the RPA's by 2 and 5% of it (root mean squares), though their gaps are 17% wider.", "lab_check": "We found no measured energy of H₂ in such a film, so that is unchecked. In crystalline ZnO, r²SCAN's harmonic H–H stretch was 1.4% under the one that measured lines imply.", "cell": {"atoms": "In24 Ga24 Zn24 O96", "side_Å": 13.34, "film's_density_g/cm³": 5.24}, "site": "cell 8, site 122, an O that was chosen beside its cell's widest void", "cell's_gap_eV": {"r²SCAN": 1.46, "HSE06": 2.59, "DD-PBE0": 3.84, "HISS": 3.47, "HSE06, relaxed": 2.65}, "charges": [{"charge": "0", "starting_structures": "33", "hydrogen_is": "H₂", "hydrogen": [{"nearest_O_Å": 2.782, "other_H_Å": 0.746, "Bader_charge_e": 0.0}, {"nearest_O_Å": 2.529, "other_H_Å": 0.746, "Bader_charge_e": -0.01}], "from_the_chosen_site_Å": 2.92, "film's_change": {"furthest_move": "O by 0.03 Å"}, "atoms_within_3.5_Å_xyz": "H 0.34 0.15 -0.07; H -0.34 -0.15 0.07; O -2.78 -0.38 0.68; O 1.88 -1.58 1.67; O 0.45 2.82 -0.84; O -0.93 -2.81 0.56; O 2.96 1.06 -0.07; O 0.60 -0.40 -3.14; Zn -0.48 2.18 -2.36; Zn -3.09 0.26 -1.11; Ga 0.62 -2.97 1.48; O -1.93 0.87 -2.65; O 1.53 1.43 2.78", "H's_wavenumbers_cm⁻¹": [4349, 364, 303, 261, 197, 146], "formation_energy_eV": {"r²SCAN": -0.04, "HSE06": 0.04, "DD-PBE0": 0.04, "HISS": 0.01, "HSE06, relaxed": 0.04}, "a_lower_form_one_hop_away": {"hop": "H₂ moves to another place", "barrier_in_r²SCAN_eV": 1.02, "formation_energy_eV": {"r²SCAN": -0.14, "HSE06": -0.05, "DD-PBE0": -0.06, "HISS": -0.09, "HSE06, relaxed": -0.05}}, "to_add_for_a_free_energy_eV": {"for its H, against 0.05 bar of H₂": {"100 °C": 0.5, "250 °C": 0.68, "400 °C": 0.85}}}], "note_on_the_runs": "A run of rough relaxations has up to four, with the time of all and the steps of the longest.", "run_times": ["rough r²SCAN relaxations of a search, in our DFT code, 11 runs (168 to 170 atoms): 44 to 615 s each on 8 vCPUs (AMD EPYC).", "relaxations with a learned potential, and not DFT (170 atoms): 6 s on one shared H100.", "r²SCAN relaxation and single point, in our DFT code, 2 runs (168 to 170 atoms): 252 to 256 s each on 8 vCPUs (AMD EPYC).", "single points in HSE06, DD-PBE0, HISS, with the search for lower states, in our DFT code, 2 runs (168 to 170 atoms): 40 to 45 s each on one H200.", "HSE06 relaxation and single point, in our DFT code, 2 runs (168 to 170 atoms): 22 to 27 s each on one H200.", "r²SCAN force constants by finite differences, in our DFT code (170 atoms): 558 s on 8 vCPUs (AMD EPYC).", "the molecule H₂ in each method, in our DFT code (2 atoms): 47 s on one H200.", "single points in r²SCAN, HSE06, DD-PBE0, HISS, with the search for lower states, in our DFT code (168 atoms): 135 s on one H200.", "single points in HSE06, with the search for lower states, in our DFT code (168 atoms): 37 s on one H200."]}